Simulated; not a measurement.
{"formula": "Mg2NbMoO6", "space_group": "R3", "property": "lattice thermal conductivity", "of": {"temperature_K": 600}, "method": {"name": "the phonons' Boltzmann equation with three-phonon, four-phonon and isotope scattering but none by spins, and wave-like tunnelling between branches, on forces from r²SCAN+U", "program": "Our DFT code, phono3py 4.13 and FourPhonon 1.3, with our own scripts for the force constants", "known_error": "In our test of r²SCAN near 300 K on 7 crystals with such strongly damped phonons, it was typically a factor of 1.4 from the measured value, and mostly too low. None of those was a metal or a magnet, or held hydrogen."}, "notes": ["The crystal is taken as perfectly ordered, and any mixing of its elements on one kind of site, as in a solid solution, would usually lower the conductivity, and greatly if their masses differ widely.", "The conductivity is a mean over directions, for the perfect lattice as it is at 0 K, whether or not that survives to this temperature.", "The force constants were fitted to the forces in 70 randomly displaced supercells, with Born charges found by perturbation theory in our DFT code with PBEsol+U, on the crystal as relaxed in that, with a U of 4.38 eV on Mo.", "The forces are those of the antiferromagnetic state that was calculated, at 0 K. Heat that the spins carry is left out, and so is their scattering of phonons. That scattering would lower the lattice's part, above all where the spins are disordered. In our test at 300 K, MnF₂, MnO and MnTe, and NiO and Fe₂O₃ with a U, came out at 0.7 to 1.4 times their measured conductivities, but Cr₂O₃ at 3.4 times.", "The strongest bonds set the cubic forces' share, which says little of a loosely held atom.", "The carriers' medians are weighted by the heat that each mode carries, and that of the free path needn't be the product of the other two. These medians follow whichever modes still carry the heat, so more scattering can raise them.", "Branches are counted from the lowest at each wavevector.", "The phonons' mesh has 1,089 wavevectors, and a listed mode's share of the heat is that of all its equivalent wavevectors together. The modes nearest Γ also stand for the longer waves that the mesh misses, so their shares, and those of the lowest frequencies, depend on the mesh.", "Tunnelling between branches is in the conductivity, and is left out of the shares of the heat and of the medians.", "An element's sites are numbered in the order in which the structure lists them.", "The heat capacity and the diffusivity too are the vibrations' alone.", "Wavevectors q are in the reciprocal axes of the conventional cell.", "The remaining notes are on the crystal's structure and ground state.", "In r²SCAN+U, our DFT code puts Mo₂O₃, of which our lists have no measured sample, 0.2 eV per Mo below a mixture of Mo and MoO₂, with the metal at its fitted energy. VASP, whose U acts on other orbitals, puts it 0.1 eV above. So the energy of a reaction in which trivalent Mo changes its valence is unsure by a few tenths of an eV per Mo, which can bear on the energy above the hull.", "The gap in r²SCAN+U may be too narrow, but a U on Mo or W can also open a gap in a crystal that is really a metal.", "r²SCAN+U can choose the wrong magnetic order, or give one to a crystal that really has none."], "caution": "Some of these results are doubtful; see the notes after them.", "values": {"conductivity_W_per_m_K": 4.3, "conductivity_by_axis_W_per_m_K": {"a": 4.2, "b": 4.2, "c": 4.5}, "isotopically_pure_conductivity_W_per_m_K": 4.3, "conductivity_in_100_nm_grains_W_per_m_K": 3.4, "conductivity_by_axis_within_one_100_nm_grain_W_per_m_K": {"a": 3.3, "b": 3.3, "c": 3.6}, "frequency_below_which_heat_is_carried_in_100_nm_grains_cm-1": {"50%": 92, "90%": 208}, "percent_of_heat_by_the_lowest_three_branches_in_100_nm_grains": 84, "lattice_thermal_diffusivity_mm2_per_s": 1.2, "isochoric_heat_capacity_MJ_per_m3_K": 3.46, "heat_carriers": {"median_free_path_nm": 20, "median_speed_km_per_s": 3.9, "median_lifetime_ps": 4.1, "percent_of_heat_capacity_that_carries_half_the_heat": 0.58}, "frequency_below_which_heat_is_carried_cm-1": {"50%": 79, "90%": 180}, "percent_of_heat_by_frequency_cm-1": {"0 to 50": 21, "50 to 100": 42, "100 to 150": 22, "150 to 200": 6, "200 to 250": 1, "250 to 300": 1, "300 to 350": 3, "over 350": 3}, "percent_of_heat_by_branch": {"1": 32, "2": 29, "3": 27, "4": 2, "5": 1, "6": 1, "7 to 30": 7}, "modes_that_carry_the_most_heat": [{"branch": 3, "at": "q = (1/11, 0, 0)", "equivalent_wavevectors": 6, "frequency_cm-1": 52, "speed_km_per_s": 7.6, "lifetime_ps": 12, "percent_of_heat": 6.5}, {"branch": 2, "at": "q = (1/11, 0, 0)", "equivalent_wavevectors": 6, "frequency_cm-1": 32, "speed_km_per_s": 4.7, "lifetime_ps": 20, "percent_of_heat": 4.1}, {"branch": 1, "at": "q = (1/11, 0, 0)", "equivalent_wavevectors": 6, "frequency_cm-1": 26, "speed_km_per_s": 3.9, "lifetime_ps": 27, "percent_of_heat": 3.7}, {"branch": 1, "at": "q = (1/11, 0, 1/3)", "equivalent_wavevectors": 6, "frequency_cm-1": 41, "speed_km_per_s": 3.9, "lifetime_ps": 24, "percent_of_heat": 3.3}, {"branch": 3, "at": "q = (0, 0, 1/3)", "equivalent_wavevectors": 2, "frequency_cm-1": 58, "speed_km_per_s": 7.2, "lifetime_ps": 14, "percent_of_heat": 3.0}, {"branch": 1, "at": "q = (0, 1/11, 1/3)", "equivalent_wavevectors": 6, "frequency_cm-1": 41, "speed_km_per_s": 3.9, "lifetime_ps": 18, "percent_of_heat": 2.6}, {"branch": 2, "at": "q = (0, 1/11, 1/3)", "equivalent_wavevectors": 6, "frequency_cm-1": 44, "speed_km_per_s": 4.5, "lifetime_ps": 12, "percent_of_heat": 2.2}, {"branch": 3, "at": "q = (1/11, 0, 1/3)", "equivalent_wavevectors": 6, "frequency_cm-1": 79, "speed_km_per_s": 7.3, "lifetime_ps": 4.5, "percent_of_heat": 2.2}], "heat_capacity_weighted_anharmonic_linewidth_percent_of_frequency": 4.2, "cubic_forces_at_classical_thermal_displacements_percent_of_harmonic": 22, "four_phonon_percent_of_heat_carrying_phonons_scattering": 11, "tunnelling_percent_of_conductivity": 16}, "structure": {"cell": {"a": 5.221, "c": 14.099}, "sites": [["Mg", "3a", 0, 0, 0], ["Mg", "3a", 0, 0, 0.4951], ["Nb", "3a", 0, 0, 0.2046], ["Mo", "3a", 0, 0, 0.7033], ["O", "9b", 0.0283, 0.3408, 0.2715], ["O", "9b", 0.0401, 0.6699, 0.7758]], "relaxed_in": "r²SCAN+U (U = 2.7 eV on Mo)", "starting_structure": "a calculated one from the Alexandria database"}, "ground_state": {"method": "r²SCAN+U", "program": "our DFT code", "energy_above_hull_meV_per_atom": 30, "magnetic_order": "antiferromagnetic"}, "notes_on_the_results": {"notes": ["The conductivity would be 10% higher without four-phonon scattering, and unchanged in the relaxation-time approximation.", "Our own correction for the longest sound waves, which phono3py's mesh samples poorly, gives 12% of the conductivity.", "The grains' walls are taken to scatter every phonon. The conductivity in grains includes 0.70 W/(m K) of tunnelling, which was calculated again with the walls' scattering added to the modes' widths. The values by axis within one grain include tunnelling.", "Tunnelling isn't calculated again for the mean values without four-phonon scattering and with one isotope of each element, but is held at 0.70 W/(m K).", "By the fitted force constants, the lowest optical mode at Γ is 187 cm⁻¹, moving the atoms mostly along c, with 49% of its kinetic energy on Mg (34% on Mg2 and 15% on Mg1), 32% on Nb and 15% on Mo; and the lowest mode of the waves that double the cell, at q = (0, 1/2, 1), is 121 cm⁻¹, with 40% of its kinetic energy on Nb, 27% on Mo, 19% on O and 14% on Mg. A mode can be low because its atoms are heavy, so these shares needn't show which atom is held most loosely.", "At 600 K its phonons are strongly damped. Heat then also shifts their frequencies, which is left out, and can change the value by a third or more.", "A separate calculation of its harmonic spectrum, by frozen waves, found no imaginary mode at its own wavevectors."]}, "run_times": {"this_property": ["Drawing of randomly displaced supercells: 2 s on 4 vCPUs (AMD EPYC).", "Our DFT code, r²SCAN+U single point, 74 runs (spin-polarised): from 13 s (60 atoms, 6 k-points) to 60 s (100 atoms, 6 k-points) on 16 vCPUs, summing to 32 min.", "Our DFT code, PBEsol+U single point (20 atoms, 49 k-points, spin-polarised): 11 s on 4 vCPUs (AMD EPYC).", "Our DFT code, PBEsol+U single point (20 atoms, 196 k-points, spin-polarised): 13 s on 16 vCPUs (AMD EPYC).", "Our DFT code, PBEsol+U relaxation (20 atoms, 49 k-points, spin-polarised, 6 steps): 10 s on 16 vCPUs (AMD EPYC).", "Our DFT code, PBEsol+U single point with band energies, 3 runs (20 atoms, 196 k-points, spin-polarised): from 14 s (bands at 15 k-points) to 21 s (bands at 53 k-points) on 16 vCPUs (AMD EPYC), summing to 55 s.", "Our DFT code, PBEsol+U DFPT permittivity and Born charges with their ground state (20 atoms, 75 k-points, further k-points of its own for the field's response, spin-polarised): 26 s on 16 vCPUs (AMD EPYC).", "phono3py and FourPhonon, phonon Boltzmann transport with three-phonon scattering and randomly sampled four-phonon processes, after a fit of force constants to given forces (10 atoms, 1,089 three-phonon q-points): 4.0 min on 16 vCPUs (AMD EPYC).", "Together these used 10 vCPU-hours."]}}